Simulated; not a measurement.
{"formula": "C20H14O4", "space_group": "P-1", "property": "relaxed structure and formation energy", "method": {"name": "r²SCAN+rVV10", "program": "dft", "known_error": "On molecular and organic crystals with hydrogen in our tests, none with a Hubbard U, it put 14 formation energies 0.1 eV per atom below their measured enthalpies, and made volumes 5% too small, on average. Its competing phases and elements may have used any of our builds. Put on one zero, their energies agreed within 0.13 meV per atom in nine of ten, but about one magnetic run in fifty ended in another state."}, "notes": ["The hull is built from a list of measured and predicted phases of these elements, in the same method. Most of those were relaxed by a learned potential and then loosely by DFT, which in a few left the potential's cell as it was.", "The formation energy leaves out zero-point energy, which matters with so much hydrogen.", "The cohesive energy is relative to free atoms, and not to free molecules.", "An organic compound can lie far above the hull and still keep, since its bonds change only over high barriers.", "The groups are judged by their atoms' distances, and leave out bonds to metals.", "A label such as C1 counts that element's sites, in the structure's order.", "The formation energy is relative to graphite, H₂ molecules and O₂ molecules.", "Our list of phases has no other structure of this formula, so none was compared.", "In a crystal of molecules, the gap in r²SCAN+rVV10 was typically 35 to 45% narrower than by G₀W₀ in our tests."], "caution": "Some of these results are doubtful; see the notes after them.", "values": {"formation_energy_eV_per_atom": -0.186, "energy_above_hull_meV_per_atom": 202, "cohesive_energy_eV_per_atom": 5.4, "band_gap_eV": 2.44, "gap_is_direct": true, "least_direct_gap_eV": 2.44, "density_g_per_cm3": 1.52, "volume_Å3_per_atom": 9.14, "magnetic_order": "none", "covalent_groups_of_non_metals_per_formula_unit": {"C20H14O4": 1}, "dimensions_of_bonding": 0, "is_polar": false, "nearest_neighbours_Å": {"C–H": 1.08, "C–O": 1.21, "C–C": 1.36}, "neighbours": {"C1, C4, C9, C10, C13 and C18": "3 C at 1.36 to 1.50 Å", "C2, C3, C5, C7, C14, C15, C16 and C17": "1 H at 1.08 to 1.09 Å and 2 C at 1.36 to 1.44 Å (C–C–C 118 to 123°)", "C6 and C19": "2 O (1 at 1.21 to 1.22 and 1 at 1.38 Å) and 1 C at 1.44 to 1.45 Å", "C8 and C20": "3 H at 1.09 to 1.10 Å and 1 C at 1.50 Å", "C11 and C12": "1 O at 1.36 Å and 2 C at 1.39 to 1.40 Å", "H1, H2, H3, H4, H5, H6, H7, H8, H9, H10, H11, H12, H13 and H14": "1 C at 1.08 to 1.10 Å", "O1 and O4": "1 C at 1.21 to 1.22 Å", "O2 and O3": "2 C at 1.36 to 1.38 Å (122 to 123° apart)"}, "lowest_mixture_of_other_formulas": [{"formula": "C", "share_of_atoms": 0.487}, {"formula": "H2O", "space_group": "R-3", "share_of_atoms": 0.316, "formation_energy_eV_per_atom": -1.067, "structure_is_from": "the Materials Project"}, {"formula": "CH4", "space_group": "I-43m", "share_of_atoms": 0.197, "formation_energy_eV_per_atom": -0.258, "structure_is_from": "the Materials Project"}], "energy_above_that_mixture_meV_per_atom": 202}, "structure": {"cell": {"a": 7.427, "b": 7.882, "c": 12.426, "alpha": 77.15, "beta": 79.18, "gamma": 83.55}, "sites": [["C", "2i", 0.1208, 0.2964, 0.008], ["C", "2i", 0.1177, 0.2903, 0.8982], ["C", "2i", 0.041, 0.7826, 0.2422], ["C", "2i", 0.0329, 0.7707, 0.1313], ["C", "2i", 0.031, 0.7594, 0.9102], ["C", "2i", 0.1396, 0.6979, 0.5832], ["C", "2i", 0.1416, 0.7077, 0.4662], ["C", "2i", 0.2825, 0.3601, 0.0394], ["C", "2i", 0.1924, 0.8501, 0.3856], ["C", "2i", 0.1871, 0.8461, 0.2682], ["C", "2i", 0.1814, 0.8258, 0.0476], ["C", "2i", 0.2532, 0.9827, 0.5334], ["C", "2i", 0.2472, 0.9978, 0.4193], ["C", "2i", 0.1814, 0.8214, 0.9366], ["C", "2i", 0.3176, 0.1129, 0.5718], ["C", "2i", 0.3004, 0.1528, 0.3456], ["C", "2i", 0.3723, 0.2627, 0.4959], ["C", "2i", 0.3656, 0.2849, 0.3817], ["C", "2i", 0.3476, 0.8853, 0.1824], ["C", "2i", 0.4373, 0.4419, 0.2987], ["H", "2i", 0.0724, 0.261, 0.6926], ["H", "2i", 0.1027, 0.593, 0.4442], ["H", "2i", 0.0323, 0.751, 0.824], ["H", "2i", 0.2377, 0.4325, 0.1062], ["H", "2i", 0.2315, 0.3327, 0.8326], ["H", "2i", 0.3583, 0.4453, -0.0321], ["H", "2i", 0.3788, 0.251, 0.0681], ["H", "2i", 0.3304, 0.0929, 0.6592], ["H", "2i", 0.2942, 0.168, 0.2577], ["H", "2i", 0.297, 0.8672, 0.8734], ["H", "2i", 0.3393, 0.4995, 0.243], ["H", "2i", 0.4238, 0.3642, 0.5257], ["H", "2i", 0.434, 0.5947, 0.753], ["H", "2i", 0.4656, 0.5421, 0.34], ["O", "2i", 0.0937, 0.5758, 0.659], ["O", "2i", 0.1988, 0.8389, 0.6119], ["O", "2i", 0.3322, 0.8802, 0.0745], ["O", "2i", 0.5036, 0.0838, 0.8023]], "relaxed_in": "r²SCAN+rVV10", "before_relaxation": {"source": "a measured one from the Crystallography Open Database", "space_group": "P-1", "cell": {"a": 7.834, "b": 8.045, "c": 12.795, "alpha": 79.49, "beta": 77.1, "gamma": 86.64}, "sites": [["C", "2i", 0.0449, 0.2688, 0.0264], ["C", "2i", 0.0631, 0.2583, 0.9177], ["C", "2i", 0.0682, 0.7934, 0.2341], ["C", "2i", 0.0787, 0.78, 0.1224], ["C", "2i", 0.1192, 0.7623, 0.9051], ["C", "2i", 0.1227, 0.7004, 0.5775], ["C", "2i", 0.1338, 0.7058, 0.4622], ["C", "2i", 0.1984, 0.3134, 0.0686], ["C", "2i", 0.1983, 0.8384, 0.3861], ["C", "2i", 0.2082, 0.8311, 0.2693], ["C", "2i", 0.2398, 0.8078, 0.0516], ["C", "2i", 0.2498, 0.9761, 0.531], ["C", "2i", 0.2562, 0.9847, 0.4199], ["C", "2i", 0.2607, 0.8005, 0.9419], ["C", "2i", 0.3109, 0.1057, 0.5692], ["C", "2i", 0.3192, 0.1325, 0.3497], ["C", "2i", 0.3738, 0.2483, 0.497], ["C", "2i", 0.378, 0.2656, 0.3861], ["C", "2i", 0.3795, 0.8467, 0.1951], ["C", "2i", 0.4496, 0.4212, 0.3073], ["H", "2i", 0.0386, 0.2245, 0.7165], ["H", "2i", 0.0948, 0.6137, 0.44], ["H", "2i", 0.1331, 0.7568, 0.8317], ["H", "2i", 0.1575, 0.3386, 0.1407], ["H", "2i", 0.1719, 0.277, 0.8705], ["H", "2i", 0.2554, 0.4103, 0.0214], ["H", "2i", 0.2798, 0.2195, 0.0708], ["H", "2i", 0.3095, 0.0967, 0.6429], ["H", "2i", 0.3217, 0.1418, 0.2758], ["H", "2i", 0.3688, 0.8212, 0.8944], ["H", "2i", 0.3793, 0.4505, 0.2538], ["H", "2i", 0.4148, 0.3356, 0.5229], ["H", "2i", 0.4319, 0.6009, 0.7282], ["H", "2i", 0.4471, 0.5131, 0.3461], ["O", "2i", 0.0668, 0.585, 0.6491], ["O", "2i", 0.1848, 0.8369, 0.6068], ["O", "2i", 0.3852, 0.8413, 0.0878], ["O", "2i", 0.4832, 0.1386, 0.7799]]}}, "measured": ["The calculation began from the structure of COD 2240062 (Pujar et al., Acta Crystallographica E, 2014, doi:10.1107/S1600536814021825)."], "notes_on_the_results": {"notes": ["DFT reaches this structure both by itself and after a learned potential has taken the relaxation's first steps. No distortion of lower symmetry was looked for, except any that an order of spins or orbitals brings, so the crystal may be unstable against one.", "The crystal's relaxation moved far from the starting structure.", "Its volume ends 10% smaller than in the measured structure from which it began. The calculation leaves out thermal and zero-point expansion.", "The strongest bonds, judged by their lengths, form separate C₂₀H₁₄O₄ groups, and the shortest contact between those is H–H at 2.17 Å. Between atoms other than H it is C–O at 3.02 Å.", "No moments survive from a start with parallel spins.", "The band gap is direct, at the zone-boundary point k = (0.5, 0, 0.5). The conduction bands are as low at a point near k = (0.3, 0.12, 0.35), to within 0.01 eV. Here k is in the reciprocal axes of the conventional cell."]}, "run_times": {"relaxation_and_ground_state": ["The learned potential PET-MAD, first guess at the structure, which DFT may not use (76 atoms): 35 s on 4 vCPUs (Intel Xeon).", "r²SCAN+rVV10 single point, 2 runs (76 atoms, 18 k-points, spin-polarised): 21 to 24 s each on 16 vCPUs.", "r²SCAN+rVV10 relaxation, 6 runs (76 atoms): from 10 s (12 k-points, 2 steps) to 68 s (18 k-points, 13 steps) on 16 vCPUs, summing to 4.0 min.", "r²SCAN+rVV10 single point with band energies, 3 runs (76 atoms, 18 k-points): from 12 s (bands at 15 k-points) to 37 s (bands at 87 k-points) on 16 vCPUs (AMD EPYC), summing to 70 s.", "Together these used 97 vCPU-minutes."]}}